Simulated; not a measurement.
{"material": "amorphous SiO₂/largely crystalline HfO₂ with an oxide layer of Tl", "family": "dipole layers between amorphous silica and largely crystalline hafnia", "design": {"dopant": "Tl", "codopant": null, "share": 50}, "added_cations_1e14_per_cm2": {"Tl": 7.26}, "method": "Learned potentials made this structure. NEP89 quenched the two films, and PET-MAD relaxed them, and then, with every mass set to 25 u, melted the middle of the stack at 5000 K, held it at 3200 K for 4.5 ps, cooled it to 1400 K in 9 ps and then to 100 K, and relaxed it. r²SCAN at 500 eV (PAW, Γ point, dipole correction) then relaxed it for up to 12 steps, towards 0.12 eV/Å. Atoms tagged 0 stayed where the potentials put them, and those tagged 2 moved as one body. The undoped stacks' and crystalline oxides' values were calculated beforehand in the DFT code, with the same PAW files. A threshold shift is the vacuum step of a blank, which is the same stack with a layer of HfO₂, less this stack's.", "check_against_measurements": "This method missed its check: for six elements, differences between mean shifts were 0.32 V off, where 0.25 was allowed and predicting no change gives 0.44. That supports a large change's direction, and not its size. The other quantities are unchecked. No measured shift was compared for Tl.", "limits": "There is no silicon channel, gate metal or fixed charge, and the layer was put at the interface by hand. The potentials have no explicit long-range electrostatics. PET-MAD's energies favour large dipoles more than r²SCAN's do, so it probably exaggerates differences between layers. The slab's free faces can set its gap. The melt's height is fixed by an assumed volume for each oxide, which the added thickness mostly repeats.", "note": "This is one small glass. Its step scatters from glass to glass by 0.6 to 1.2 V, depending on the layer, so only the mean of many is a prediction. A state's shares are as the DFT code divides it among the atoms, and another division would give other shares.", "zero_of_the_shifts": "The blank only adds HfO₂ to HfO₂, which should shift nothing, yet its vacuum step lies 0.26 ± 0.05 V from that of the stack with no layer, for an unknown cause. So the zero of these shifts is unsure by about that much, and those from the blank were mostly more negative than the measured ones.", "threshold_shift_of_all_cells_V": {"mean": -1.111, "standard_error": 0.082, "cells": 122, "mean_from_the_stack_with_no_layer": -0.859}, "r2SCAN": {"vacuum_step_hafnia_less_silica_eV": 1.731, "slab_gap_eV": 1.629, "highest_filled_state_shares": {"Si": 0.0, "O": 0.57, "Hf": 0.04, "Tl": 0.39}, "lowest_empty_state_shares": {"Si": 0.05, "O": 0.41, "Hf": 0.0, "Tl": 0.54}, "threshold_shift_V": -2.892, "largest_force_left_eV_per_angstrom": 0.349, "dopants": {"Tl": {"effective_coordination_number": 4.09, "oxygen_bond_angstrom": 2.675, "share_of_its_oxygens_on_Si": 0.47, "share_of_its_oxygens_on_Hf": 0.69}}, "Si_O_Si_bridges": 44, "oxygens_on_one_Si": 8, "O_O_bonds": 0}, "structure_from_the_learned_potentials": {"cell_angstrom": [10.5, 10.5, 30.0], "elements": "Si Si O O Si O Si O Si Si O O O O O O Si O O Si O O Si O O O O O Si O O O O Si O O Si Si O O Si O Si Si O O Si Si O O O O O O Si O O O O O O O Si O O Si O Si Si O O Si O O O O O O Hf O Hf O O O Hf O O O O O O O Hf O O Hf O O O Hf O Hf Hf Hf Hf O Hf O Hf Hf O Hf O O O O O Hf O O Hf Hf O O Hf Hf O O O O O O O O O Hf Hf O O O Hf O Hf Hf Tl Tl O O Tl Tl O Tl O Tl Tl Tl", "tags": "010100001110000111011110010011111110011000011100010101100011100111101110222111122111211111221222111121221221211221212112212121111211122211211112111111111111", "positions_angstrom": [[4.026, 0.804, 6.389], [7.132, 3.218, 12.259], [7.85, 9.579, 5.543], [7.941, 6.315, 10.049], [6.425, 9.243, 6.3], [7.815, 1.216, 8.756], [9.622, 6.257, 6.218], [5.628, 2.714, 9.036], [2.031, 5.368, 14.093], [2.789, 2.567, 11.2], [9.926, 6.259, 11.625], [0.784, 2.546, 5.698], [5.471, 4.987, 5.749], [0.204, 5.222, 5.517], [9.85, 6.064, 7.836], [5.804, 7.847, 9.83], [6.512, 1.548, 9.726], [1.95, 9.701, 9.56], [6.724, 6.075, 7.81], [6.503, 6.414, 9.38], [9.955, 4.478, 9.746], [3.466, 3.843, 10.424], [8.97, 5.292, 10.762], [9.876, 7.841, 5.871], [8.093, 5.905, 5.708], [1.882, 0.072, 12.287], [2.8, 4.302, 5.637], [1.184, 4.244, 7.71], [7.004, 9.199, 13.557], [5.692, 0.139, 9.994], [1.389, 6.172, 9.762], [2.508, 1.664, 9.845], [5.706, 3.982, 12.52], [4.672, 4.008, 9.356], [5.49, 5.283, 9.927], [3.598, 0.368, 7.922], [8.024, 10.09, 8.666], [0.974, 6.598, 11.359], [0.791, 4.684, 14.862], [4.524, 2.376, 6.233], [1.084, 0.961, 6.001], [5.212, 10.276, 5.916], [9.383, 9.387, 6.112], [6.378, 9.249, 10.564], [8.497, 9.676, 13.163], [3.803, 2.256, 12.448], [1.238, 4.073, 6.098], [2.177, 0.593, 8.711], [4.113, 4.438, 7.89], [7.709, 2.546, 13.532], [6.049, 7.687, 5.902], [1.814, 5.94, 12.538], [2.629, 0.649, 5.52], [7.953, 9.377, 10.114], [4.512, 3.367, 13.486], [6.734, 9.429, 7.902], [9.28, 9.691, 7.718], [1.032, 0.646, 7.589], [7.002, 2.082, 11.125], [1.29, 2.629, 11.844], [1.126, 8.194, 11.4], [10.432, 10.447, 5.419], [4.257, 4.004, 6.332], [2.359, 6.518, 15.197], [6.766, 7.755, 14.194], [0.597, 1.19, 12.263], [10.467, 0.317, 10.952], [0.467, 5.274, 8.73], [1.214, 9.743, 11.038], [6.098, 9.137, 12.12], [5.202, 3.057, 14.893], [6.55, 6.152, 6.215], [5.57, 9.739, 23.769], [8.036, 8.32, 22.426], [3.021, 9.862, 23.882], [1.367, 7.583, 17.684], [8.634, 4.285, 18.344], [9.759, 9.315, 19.181], [2.507, 3.104, 18.463], [0.044, 9.89, 23.925], [9.872, 1.316, 23.572], [9.148, 9.917, 15.766], [0.269, 8.02, 21.811], [2.062, 6.337, 20.153], [9.639, 4.653, 23.439], [1.511, 9.786, 20.246], [6.534, 5.499, 16.892], [9.441, 6.443, 16.571], [9.655, 0.943, 17.914], [0.215, 4.814, 21.742], [3.132, 6.52, 23.81], [8.06, 4.468, 22.255], [8.089, 2.307, 17.956], [0.636, 2.979, 23.718], [8.505, 6.345, 23.9], [6.792, 9.924, 22.199], [7.3, 8.096, 17.958], [6.156, 2.948, 18.11], [5.282, 5.246, 21.658], [3.907, 5.476, 19.969], [5.6, 1.264, 21.963], [6.221, 8.1, 19.72], [4.275, 8.202, 23.32], [1.965, 2.975, 22.193], [0.862, 5.968, 16.662], [2.788, 8.229, 21.906], [1.677, 9.926, 22.276], [8.508, 2.348, 16.02], [4.327, 1.016, 23.573], [0.252, 0.878, 19.599], [4.568, 7.232, 19.173], [9.697, 7.995, 23.477], [0.445, 6.405, 23.781], [5.538, 8.185, 21.684], [2.866, 4.767, 21.965], [9.87, 6.351, 19.351], [5.853, 1.706, 24.581], [5.151, 3.928, 16.827], [7.056, 0.518, 17.647], [8.723, 2.925, 24.281], [7.001, 6.294, 22.382], [10.172, 4.276, 19.74], [8.111, 0.835, 22.851], [0.932, 4.395, 18.004], [4.395, 4.903, 23.474], [8.089, 6.17, 18.067], [3.752, 3.435, 19.963], [10.215, 1.287, 13.553], [1.735, 1.276, 18.383], [3.551, 2.98, 23.643], [0.254, 1.034, 21.851], [3.592, 2.603, 16.912], [3.342, 4.442, 13.805], [5.624, 6.732, 23.756], [2.805, 1.111, 22.051], [1.759, 6.43, 22.212], [8.39, 0.956, 14.546], [6.861, 9.929, 20.223], [6.083, 4.258, 24.26], [9.24, 2.442, 19.839], [0.7, 7.951, 19.503], [7.264, 6.505, 20.198], [8.518, 9.752, 17.602], [6.912, 2.773, 23.341], [4.897, 6.88, 13.018], [10.131, 8.319, 14.3], [6.542, 0.0, 14.442], [1.203, 2.936, 20.248], [8.088, 5.272, 14.704], [0.909, 1.946, 15.842], [8.156, 4.33, 11.699], [4.735, 0.41, 16.185], [3.765, 5.0, 17.94], [4.481, 7.439, 16.615], [3.413, 7.792, 8.401], [4.767, 0.998, 19.581]]}, "structure_after_r2SCAN": {"cell_angstrom": [10.5, 10.5, 30.0], "elements": "Si Si O O Si O Si O Si Si O O O O O O Si O O Si O O Si O O O O O Si O O O O Si O O Si Si O O Si O Si Si O O Si Si O O O O O O Si O O O O O O O Si O O Si O Si Si O O Si O O O O O O Hf O Hf O O O Hf O O O O O O O Hf O O Hf O O O Hf O Hf Hf Hf Hf O Hf O Hf Hf O Hf O O O O O Hf O O Hf Hf O O Hf Hf O O O O O O O O O Hf Hf O O O Hf O Hf Hf Tl Tl O O Tl Tl O Tl O Tl Tl Tl", "tags": "010100001110000111011110010011111110011000011100010101100011100111101110222111122111211111221222111121221221211221212112212121111211122211211112111111111111", "positions_angstrom": [[4.026, 0.804, 6.389], [7.382, 3.066, 12.327], [7.85, 9.579, 5.543], [7.908, 6.122, 10.105], [6.425, 9.243, 6.3], [7.815, 1.216, 8.756], [9.622, 6.257, 6.218], [5.628, 2.714, 9.036], [2.225, 5.15, 13.974], [2.9, 2.499, 11.223], [9.979, 6.323, 11.514], [0.784, 2.546, 5.698], [5.471, 4.987, 5.749], [0.204, 5.222, 5.517], [9.85, 6.064, 7.836], [5.893, 7.84, 9.859], [6.537, 1.564, 9.738], [1.943, 9.71, 9.57], [6.724, 6.075, 7.81], [6.515, 6.376, 9.402], [9.999, 4.443, 9.748], [3.476, 3.814, 10.428], [9.041, 5.223, 10.818], [9.876, 7.841, 5.871], [8.093, 5.905, 5.708], [2.132, 0.0, 12.322], [2.8, 4.302, 5.637], [1.184, 4.244, 7.71], [7.242, 9.117, 13.507], [5.749, 0.142, 10.045], [1.429, 6.168, 9.722], [2.499, 1.669, 9.836], [5.974, 3.847, 12.592], [4.665, 4.002, 9.361], [5.428, 5.309, 9.914], [3.598, 0.368, 7.922], [8.024, 10.09, 8.666], [1.052, 6.574, 11.346], [1.108, 4.356, 14.814], [4.524, 2.376, 6.233], [1.084, 0.961, 6.001], [5.212, 10.276, 5.916], [9.383, 9.387, 6.112], [6.443, 9.244, 10.606], [8.694, 9.651, 13.078], [4.072, 2.102, 12.307], [1.238, 4.073, 6.098], [2.177, 0.593, 8.711], [4.113, 4.438, 7.89], [7.98, 2.189, 13.462], [6.049, 7.687, 5.902], [1.847, 5.797, 12.475], [2.629, 0.649, 5.52], [8.002, 9.367, 10.104], [4.704, 3.199, 13.433], [6.734, 9.429, 7.902], [9.28, 9.691, 7.718], [1.032, 0.646, 7.589], [7.172, 2.125, 11.049], [1.468, 2.547, 11.999], [1.313, 8.152, 11.431], [10.432, 10.447, 5.419], [4.257, 4.004, 6.332], [2.629, 6.244, 15.101], [7.222, 7.605, 14.018], [0.832, 1.102, 12.486], [10.59, 0.287, 11.182], [0.467, 5.274, 8.73], [1.336, 9.716, 11.119], [6.2, 9.123, 12.162], [5.266, 2.933, 14.878], [6.55, 6.152, 6.215], [6.156, 9.084, 23.737], [8.621, 7.665, 22.394], [3.606, 9.208, 23.85], [2.046, 7.032, 17.702], [9.35, 3.703, 18.265], [10.373, 8.69, 19.017], [3.085, 2.378, 18.338], [0.629, 9.235, 23.893], [10.457, 0.661, 23.54], [9.414, 9.511, 15.737], [0.857, 7.376, 21.774], [2.645, 5.66, 20.125], [10.224, 3.998, 23.407], [2.062, 9.196, 20.212], [7.133, 4.83, 17.013], [10.024, 6.016, 16.682], [10.062, 0.399, 17.906], [0.845, 4.107, 21.713], [3.717, 5.865, 23.778], [8.645, 3.813, 22.223], [8.54, 1.789, 18.152], [1.221, 2.324, 23.686], [9.09, 5.691, 23.868], [7.377, 9.269, 22.167], [7.807, 7.485, 17.933], [6.71, 2.466, 18.49], [5.864, 4.583, 21.605], [4.473, 4.738, 19.956], [6.185, 0.609, 21.931], [6.728, 7.463, 19.693], [4.86, 7.547, 23.288], [2.55, 2.32, 22.161], [1.394, 5.456, 16.688], [3.373, 7.574, 21.874], [2.262, 9.271, 22.244], [8.412, 2.048, 16.134], [4.912, 0.361, 23.541], [0.767, 0.272, 19.566], [5.121, 6.491, 19.122], [10.282, 7.34, 23.445], [1.03, 5.751, 23.749], [6.099, 7.543, 21.642], [3.451, 4.112, 21.933], [10.491, 5.734, 19.392], [6.438, 1.051, 24.548], [5.811, 3.232, 16.899], [7.464, -0.016, 17.725], [9.308, 2.271, 24.249], [7.586, 5.639, 22.35], [10.852, 3.662, 19.683], [8.696, 0.181, 22.819], [1.597, 3.805, 17.948], [4.98, 4.248, 23.442], [8.659, 5.575, 18.142], [4.236, 2.727, 19.923], [10.589, 1.146, 13.869], [2.151, 0.588, 18.154], [4.137, 2.325, 23.611], [0.834, 0.404, 21.814], [4.441, 1.696, 17.062], [3.498, 4.265, 13.492], [6.209, 6.077, 23.724], [3.39, 0.456, 22.019], [2.344, 5.775, 22.179], [8.705, 0.685, 14.649], [7.498, 9.248, 20.182], [6.669, 3.604, 24.228], [9.797, 1.876, 19.907], [1.298, 7.348, 19.504], [7.844, 5.908, 20.159], [8.918, 9.207, 17.616], [7.498, 2.118, 23.309], [5.208, 6.672, 13.194], [9.841, 7.605, 14.247], [6.801, -0.222, 14.564], [1.804, 2.198, 20.135], [8.88, 4.294, 14.922], [1.738, -0.719, 16.087], [8.419, 4.226, 11.86], [5.266, -0.515, 16.483], [4.346, 4.236, 17.868], [5.026, 6.6, 16.652], [3.43, 7.758, 8.602], [5.372, 0.399, 19.636]]}, "run_times": ["melt and quench of 2 cells with the learned potential PET-MAD, 64 runs (156 atoms): 1,839 to 5,260 s each on 4 vCPUs (AMD EPYC, Intel Xeon).", "r²SCAN relaxation, 122 runs (156 atoms): 89 to 1,435 s each on 16 vCPUs (AMD EPYC, Intel Xeon).", "HSE06 single point, 4 runs (156 atoms): 441 to 870 s each on 16 vCPUs (AMD EPYC, Intel Xeon)."]}